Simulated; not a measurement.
{"formula": "Y4AlSeS2", "space_group": "P2/m", "property": "relaxed structure and formation energy", "method": {"name": "r²SCAN", "program": "dft", "known_error": "On compounds other than oxides and halides in our tests, it missed measured formation enthalpies by 0.06 eV per atom and volumes by 1.6% on average. Its competing phases and elements may have used any of our builds. Put on one zero, their energies agreed within 0.13 meV per atom in nine of ten, but about one magnetic run in fifty ended in another state."}, "notes": ["A learned potential took the relaxation's first steps, and DFT finished it. No distortion of lower symmetry was looked for, except any that an order of spins or orbitals brings, so the crystal may be unstable against one.", "The hull is built from a list of measured and predicted phases of these elements, in the same method. Most of those were relaxed by a learned potential and then loosely by DFT, which in a few left the potential's cell as it was.", "In our tests the cohesive energies of 22 transition metals missed by 0.4 eV per atom on average, and a compound carries its elements' errors in proportion.", "The states at the Fermi level are averaged over about 0.1 eV.", "A label such as Y1 counts that element's sites, in the structure's order.", "The formation energy is relative to hcp Y (ferromagnetic in r²SCAN, unlike the real metal; the moments lower that metal by about 40 meV per Y atom), fcc Al, trigonal Se and orthorhombic S₈.", "Our list of phases has no other structure of this formula, so none was compared."], "structure": {"cell": {"a": 7.079, "b": 3.921, "c": 7.111, "beta": 108.5}, "sites": [["Y", "2m", 0.2592, 0, 0.7601], ["Y", "2n", 0.261, 0.5, 0.2553], ["Al", "1a", 0, 0, 0], ["Se", "1f", 0, 0.5, 0.5], ["S", "1e", 0.5, 0.5, 0], ["S", "1g", 0.5, 0, 0.5]], "relaxed_in": "r²SCAN", "before_relaxation": {"source": "a calculated one from the Alexandria database", "space_group": "P2/m", "cell": {"a": 7.086, "b": 3.939, "c": 7.095, "beta": 108.53}, "sites": [["Y", "2m", 0.2617, 0, 0.7594], ["Y", "2n", 0.2628, 0.5, 0.2564], ["Al", "1a", 0, 0, 0], ["Se", "1f", 0, 0.5, 0.5], ["S", "1e", 0.5, 0.5, 0], ["S", "1g", 0.5, 0, 0.5]]}}, "values": {"formation_energy_eV_per_atom": -1.705, "energy_above_hull_meV_per_atom": 74, "cohesive_energy_eV_per_atom": 5.27, "band_gap_eV": 0.0, "states_at_fermi_level_per_eV_per_atom": 0.37, "unenhanced_sommerfeld_coefficient_mJ_per_K2_per_mol_of_atoms": 0.87, "density_g_per_cm3": 4.66, "volume_Å3_per_atom": 23.4, "magnetic_order": "none", "dimensions_of_bonding": 3, "is_polar": false, "nearest_neighbours_Å": {"Y–S": 2.8, "Y–Al": 2.87, "Y–Se": 2.91}, "neighbours": {"Y1": "3 S (2 at 2.80 and 1 at 2.89 Å), 1 Al at 2.87 Å and 2 Se at 2.91 Å", "Y2": "3 S (2 at 2.80 and 1 at 2.85 Å), 2 Al at 2.90 Å and 1 Se at 2.91 Å [YS₃Se, with angles of 89, 90, 92 and 177°]", "Al": "6 Y (2 at 2.87 and 4 at 2.90 Å) [octahedron, angles 85 to 95°]", "Se": "6 Y at 2.91 Å", "S1": "6 Y (4 at 2.80 and 2 at 2.85 Å)", "S2": "6 Y (4 at 2.80 and 2 at 2.89 Å)"}, "shortest_distances_of_other_pairs_Å": {"Y–Y": 3.92, "Al–Al": 3.92}, "lowest_mixture_of_other_formulas": [{"formula": "YS", "space_group": "Fm-3m", "share_of_atoms": 0.5, "formation_energy_eV_per_atom": -2.264, "structure_is_from": "the Materials Project"}, {"formula": "Y2AlSe", "space_group": "Cmcm", "share_of_atoms": 0.5, "formation_energy_eV_per_atom": -1.295, "structure_is_from": "Alexandria"}], "energy_above_that_mixture_meV_per_atom": 74}, "notes_on_the_results": {"notes": ["Through its 2 Se and 3 S, Y1 shares edges with 8 Y, and corners with 9 Y (Y–S/Se–Y 91 to 180°). Through its 1 Se and 3 S, Y2 shares edges with 5 Y, and corners with 10 Y (Y–S/Se–Y 89 to 180°). That count leaves out Al.", "No lower state came from starting with parallel spins."]}, "run_times": {"relaxation_and_ground_state": ["The learned potential PET-MAD, first guess at the structure, which DFT may not use (8 atoms): 16 s on 4 vCPUs (AMD EPYC).", "r²SCAN single point, 4 runs (8 atoms): from 9 s (168 k-points, light settings) to 12 s (168 k-points, spin-polarised, light settings) on 4 vCPUs (AMD EPYC), summing to 41 s.", "r²SCAN single point (8 atoms, 480 k-points): 12 s on 16 vCPUs (AMD EPYC).", "r²SCAN relaxation (8 atoms, 224 k-points, 5 steps): 11 s on 16 vCPUs (AMD EPYC).", "r²SCAN single point with band energies (8 atoms, 240 k-points, bands at 324 k-points): 9 s on 16 vCPUs (AMD EPYC).", "Together these used 12 vCPU-minutes."]}}